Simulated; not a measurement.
{"formula": "Ag4TeF10", "space_group": "I4/m", "property": "orbital make-up of the electronic states", "method": {"name": "r²SCAN, with Löwdin's projections of the states", "program": "our DFT code", "known_error": "In our tests on 61 crystals, our DFT code and VASP agreed within 0.05 eV on a centre and 1 point on a share nine times in ten, but another choice of orbitals often changes a share by 10 to 60% of itself, and typically moves a centre by 0.1 eV, or by 0.3 for an early metal's d and 0.7 for a metal's p."}, "notes": ["Our DFT code projects the states on free atoms' orbitals, made orthogonal by Löwdin's method, and our own script averages over energy, so counts and shares are approximate.", "A shell's centre is the mean energy of the middle 80% of its filled states, over all its element's atoms, and its marks are the means around their 10% and 90% points. Its count includes its share of the bonds, so a formally empty shell has one too.", "What a shell has below the lowest energy that is counted, as in the 2s bands of N, O and F, is left out, so its count can be short.", "Energies are from the Fermi level, and states are counted down to −12 eV, or −17 for Te 5s. A shell may have gaps between its marks, so its centre is a mean and needn't be a level. Weight in a distant band can pull a mark far out, and the centre too.", "Densities of states are of both spins, and are converged to about 5%, except beside narrow peaks and in dips. Those at the Fermi level are averaged over about 0.1 eV, so beside a steep edge they take in its tail.", "The rest of the states lies in shells that aren't named, such as most elements' outer s, or in no orbital, as between the atoms. Most metals' empty p shells aren't projected on, so their neighbours' counts and shares take in part of that weight.", "These states are calculated without spin–orbit coupling, which would split Te 5p.", "The remaining notes are on the crystal's structure and ground state.", "Without a U, r²SCAN can turn an insulating oxide or halide with moments into a metal.", "r²SCAN can give a metal moments that are too large, or that the real one lacks, and can choose the wrong order."], "caution": "The crystal's structure or ground state is in some doubt; see the notes after the results.", "structure": {"cell": {"a": 8.69, "c": 5.447}, "sites": [["Ag", "8h", 0.1949, 0.411, 0], ["Te", "2a", 0, 0, 0], ["F", "4d", 0, 0.5, 0.25], ["F", "16i", 0.1163, 0.1689, 0.2338]], "relaxed_in": "r²SCAN", "starting_structure": "a calculated one from the Alexandria database"}, "values": {"filled_shells": {"Ag 4d": {"electrons_per_atom": 9.6, "centre_eV": -1.75, "lower_mark_eV": -4.2, "upper_mark_eV": -0.7}, "Te 5s": {"electrons_per_atom": 1.8, "centre_eV": -8.88, "lower_mark_eV": -11.4, "upper_mark_eV": -0.7}, "Te 5p": {"electrons_per_atom": 1.4, "centre_eV": -6.24, "lower_mark_eV": -6.5, "upper_mark_eV": -3.9}, "F 2p": {"electrons_per_atom": 5.6, "centre_eV": -3.98, "lower_mark_eV": -5.8, "upper_mark_eV": -1.6}}, "states_at_the_fermi_level_per_eV_per_atom": 0.34, "mean_states_per_eV_per_atom_in_ranges_from_the_fermi_level": {"−1.5 to 0 eV": 0.98, "−0.3 to 0 eV": 0.19, "0 to 0.3 eV": 0.45, "0 to 1.5 eV": 0.09}, "shares_at_the_fermi_level_percent": {"Ag 4d": 68, "F 2p": 30, "the rest": 1}, "states_at_the_fermi_level_per_eV_per_atom_of_its_element": {"Ag 4d": 0.88, "Te 5s": 0.016, "Te 5p": 0.014, "F 2p": 0.16}}, "ground_state": {"method": "r²SCAN", "program": "our DFT code", "energy_above_hull_meV_per_atom": 107, "magnetic_order": "ferromagnetic", "kind_of_order_is_decided_in_this_method": false}, "notes_on_the_results": {"notes": ["Within 1.5 eV of the Fermi level the density of states, per eV and atom and averaged over about 0.1 eV, is highest (1.59) at −0.70 eV. It stays above half of that from −2.08 to −0.53 eV, which reaches beyond those 1.5 eV. Within 1.5 eV of the Fermi level it is lowest (0.000) at the upper end of that range.", "The remaining notes are on the crystal's structure and ground state.", "The magnetic order is undecided, since the lowest states are too close to rank with confidence.", "The ground state's Fermi level lies about 0.2 eV below a gap of about 3.3 eV, with 2 holes between them for every 15 atoms."]}, "run_times": {"this_property": ["Our DFT code, r²SCAN single point with density of states (15 atoms, 8×8×8 k-mesh, 14×14×14 k-mesh for the density of states, spin-polarised): 77 s on 16 vCPUs (AMD EPYC)."]}}